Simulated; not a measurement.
{"series": "O K edges: oxygen vacancies in amorphous In–Zn oxide (In:Zn = 1:2)", "what_changes": "the site", "about": "These values are gathered from the members' own records, and the series may have further members that aren't given here. A pair of members is compared in the methods that have both. The methods disagree on it if two put it in opposite orders, each by more than any stated margin, and it's otherwise too close to tell if one is within that margin. Signs are counted likewise. A percentage is null where the mean size is within the margin. Agreement between methods doesn't show that they're right.", "quantities": [{"quantity": "the edge of the most changed O within 4 Å at charge 0, in eV", "methods_and_checks": ["Plane-wave PAW DFT in VASP 6.6.1, with the potentials In_d, Ga_d_GW, Zn, O and H, at 450 eV, in a periodic amorphous cell of about 72 metal atoms, made self-consistent at the one k-point (¼, ¼, ¼). Each run begins with a rough one in PBEsol, which in a charged cell gives a BRMIX warning, as it starts from neutral atoms. Every run is a single point at a structure that r²SCAN relaxed in our DFT code, in a cell that a learned potential had quenched. A defect's structure is a minimum from a search about one site. It needn't be the lowest there, nor its charge the stable one. The cell has one defect for about 100 O, and a uniform background cancels any charge. Its O are matched to the perfect film's by the least movement, which also names any vacant site, and a distance from the defect is from the nearest of that site and its H. The O K edge is the absorption of X-rays by one O's 1s electron, in the dipole approximation, as the mean of three polarisations. The cell is made self-consistent, without spin, with a whole 1s electron or half of one taken from that O and from the cell, in the meta-GGA r²SCAN or LAK. With that density held, the empty levels are found at four special k-points. A line's energy is its level, plus the cost in total energy of the whole hole in the same functional, plus one constant for each method, which puts crystalline ZnO's highest peak at 537.6 eV, the median of seven published spectra, which span 1.1 eV. Lines are Gaussians, 1 eV wide at half height, and there are no vibrations or excitations of a second electron. Everything is for 528 to 548 eV. The edge is where the cross-section first reaches 0.25 Mb, the mean energy is weighted by it, and a peak is a maximum that stands out by 3% of the highest. An initial-state shift is the depth of r²SCAN's 1s level with no hole, less the mean in the perfect cell. For that, the levels of the half of the atoms that lie furthest from the defect are aligned with the perfect cell's. The O is the hydroxyl's, or at a vacancy the one within 4 Å whose level the vacancy changes most, up or down. It's compared with the O at the same site of the perfect film. A film's spectrum would be the mean over all its O. In, Ga and Zn count as bonded to O within 2.65, 2.35 and 2.5 Å, and to H within 2.45, 2.2 and 2.25, and H to O within 1.3. At three sites in r²SCAN with a whole hole, a 3×3×3 mesh in place of the four k-points changed the cross-section by 1% on average, and moved the edge and peaks by at most 0.1 eV, though a faint peak can come or go. No larger cell was tried, and no second code has repeated a spectrum. Six measured peaks of crystalline β-Ga₂O₃, In₂O₃ and Mg(OH)₂ were compared with our nearest ones. On the scale that we had fixed beforehand, from the highest peaks of ZnO and MgO, r²SCAN's with a whole hole were 1.0 eV off on average, or 30% of the peaks' spacing, which misses our bar of 15%. That matched different peaks of MgO, so after seeing the spectra we set the scale here on ZnO alone. On it the miss is 0.5 eV (15%) with a whole hole in either functional, which is no fresh test. Half a hole does as well on the oxides, but gives no separate first peak in the hydroxide. The heights weren't checked, and we found no measured spectrum of a film like these or of a defect."], "members": [{"note": "Its form is shallow in r²SCAN, and may ionise in a larger cell.", "r²SCAN, half a hole": 531.0, "LAK, whole hole": 531.29}, {"note": "Its form is shallow in r²SCAN, and may ionise in a larger cell.", "r²SCAN, whole hole": 530.95, "r²SCAN, half a hole": 530.71, "LAK, whole hole": 530.84}, {"note": "Its form is shallow in r²SCAN, and may ionise in a larger cell.", "r²SCAN, whole hole": 531.92, "r²SCAN, half a hole": 531.74, "LAK, whole hole": 531.86}, {"member": "cell 1, site 98, O 90 (In2Zn2)", "note": "Its form leaves a lasting rearrangement of the film."}, {"note": "Its form relaxes to another structure in HSE06."}, {"note": "Its form leaves a lasting rearrangement of the film. Its form relaxes to another structure in HSE06."}, {"member": "cell 2, site 94, O 98 (Zn3)", "r²SCAN, whole hole": 531.19, "r²SCAN, half a hole": 530.8, "LAK, whole hole": 531.09}, {"member": "cell 2, site 96, O 92 (InZn2)", "note": "Its form lies over another that a wider search found at its site.", "r²SCAN, whole hole": 531.25, "LAK, whole hole": 531.21}, {"member": "cell 3, site 136, O 151 (InZn3)", "note": "Its form is shallow in r²SCAN, and may ionise in a larger cell.", "r²SCAN, whole hole": 531.64, "r²SCAN, half a hole": 531.19, "LAK, whole hole": 531.61}, {"note": "Its form is shallow in r²SCAN, and may ionise in a larger cell.", "r²SCAN, whole hole": 531.59, "r²SCAN, half a hole": 531.3}, {"member": "cell 4, site 102, O 132 (In2Zn2)", "note": "Its form is shallow in r²SCAN, and may ionise in a larger cell.", "r²SCAN, half a hole": 531.23}, {"r²SCAN, whole hole": 531.16, "r²SCAN, half a hole": 530.79, "LAK, whole hole": 531.12}, {"member": "cell 4, site 88, O 118 (InZn3)", "r²SCAN, half a hole": 530.79, "LAK, whole hole": 531.15}, {"member": "cell 5, site 111, O 112 (In2Zn2)", "note": "Its form is shallow in r²SCAN, and may ionise in a larger cell. Its form leaves a lasting rearrangement of the film.", "r²SCAN, whole hole": 530.9, "r²SCAN, half a hole": 530.77, "LAK, whole hole": 530.84}, {"note": "Its form is shallow in r²SCAN, and may ionise in a larger cell.", "r²SCAN, whole hole": 531.9, "r²SCAN, half a hole": 531.61, "LAK, whole hole": 531.8}, {"note": "Its form leaves a lasting rearrangement of the film."}, {"r²SCAN, whole hole": 531.59, "r²SCAN, half a hole": 531.3, "LAK, whole hole": 531.53}, {"note": "Its form leaves a lasting rearrangement of the film."}, {"member": "cell 7, site 140, O 112 (InZn2)", "r²SCAN, whole hole": 531.23, "r²SCAN, half a hole": 531.0, "LAK, whole hole": 531.14}]}, {"quantity": "the mean energy of the most changed O within 4 Å at charge 0, in eV", "methods_and_checks": ["Plane-wave PAW DFT in VASP 6.6.1, with the potentials In_d, Ga_d_GW, Zn, O and H, at 450 eV, in a periodic amorphous cell of about 72 metal atoms, made self-consistent at the one k-point (¼, ¼, ¼). Each run begins with a rough one in PBEsol, which in a charged cell gives a BRMIX warning, as it starts from neutral atoms. Every run is a single point at a structure that r²SCAN relaxed in our DFT code, in a cell that a learned potential had quenched. A defect's structure is a minimum from a search about one site. It needn't be the lowest there, nor its charge the stable one. The cell has one defect for about 100 O, and a uniform background cancels any charge. Its O are matched to the perfect film's by the least movement, which also names any vacant site, and a distance from the defect is from the nearest of that site and its H. The O K edge is the absorption of X-rays by one O's 1s electron, in the dipole approximation, as the mean of three polarisations. The cell is made self-consistent, without spin, with a whole 1s electron or half of one taken from that O and from the cell, in the meta-GGA r²SCAN or LAK. With that density held, the empty levels are found at four special k-points. A line's energy is its level, plus the cost in total energy of the whole hole in the same functional, plus one constant for each method, which puts crystalline ZnO's highest peak at 537.6 eV, the median of seven published spectra, which span 1.1 eV. Lines are Gaussians, 1 eV wide at half height, and there are no vibrations or excitations of a second electron. Everything is for 528 to 548 eV. The edge is where the cross-section first reaches 0.25 Mb, the mean energy is weighted by it, and a peak is a maximum that stands out by 3% of the highest. An initial-state shift is the depth of r²SCAN's 1s level with no hole, less the mean in the perfect cell. For that, the levels of the half of the atoms that lie furthest from the defect are aligned with the perfect cell's. The O is the hydroxyl's, or at a vacancy the one within 4 Å whose level the vacancy changes most, up or down. It's compared with the O at the same site of the perfect film. A film's spectrum would be the mean over all its O. In, Ga and Zn count as bonded to O within 2.65, 2.35 and 2.5 Å, and to H within 2.45, 2.2 and 2.25, and H to O within 1.3. At three sites in r²SCAN with a whole hole, a 3×3×3 mesh in place of the four k-points changed the cross-section by 1% on average, and moved the edge and peaks by at most 0.1 eV, though a faint peak can come or go. No larger cell was tried, and no second code has repeated a spectrum. Six measured peaks of crystalline β-Ga₂O₃, In₂O₃ and Mg(OH)₂ were compared with our nearest ones. On the scale that we had fixed beforehand, from the highest peaks of ZnO and MgO, r²SCAN's with a whole hole were 1.0 eV off on average, or 30% of the peaks' spacing, which misses our bar of 15%. That matched different peaks of MgO, so after seeing the spectra we set the scale here on ZnO alone. On it the miss is 0.5 eV (15%) with a whole hole in either functional, which is no fresh test. Half a hole does as well on the oxides, but gives no separate first peak in the hydroxide. The heights weren't checked, and we found no measured spectrum of a film like these or of a defect."], "members": [{"note": "Its form is shallow in r²SCAN, and may ionise in a larger cell.", "r²SCAN, whole hole": 538.52, "r²SCAN, half a hole": 538.49, "LAK, whole hole": 538.52}, {"note": "Its form is shallow in r²SCAN, and may ionise in a larger cell.", "r²SCAN, whole hole": 538.15, "r²SCAN, half a hole": 538.09, "LAK, whole hole": 538.12}, {"note": "Its form is shallow in r²SCAN, and may ionise in a larger cell.", "r²SCAN, whole hole": 538.79, "r²SCAN, half a hole": 538.99, "LAK, whole hole": 538.77}, {"member": "cell 1, site 98, O 90 (In2Zn2)", "note": "Its form leaves a lasting rearrangement of the film.", "r²SCAN, whole hole": 538.62, "r²SCAN, half a hole": 538.62, "LAK, whole hole": 538.59}, {"note": "Its form relaxes to another structure in HSE06.", "r²SCAN, whole hole": 538.61, "r²SCAN, half a hole": 538.66, "LAK, whole hole": 538.56}, {"note": "Its form leaves a lasting rearrangement of the film. Its form relaxes to another structure in HSE06.", "r²SCAN, whole hole": 538.69, "r²SCAN, half a hole": 538.87, "LAK, whole hole": 538.61}, {"member": "cell 2, site 94, O 98 (Zn3)", "r²SCAN, whole hole": 538.43, "r²SCAN, half a hole": 538.57, "LAK, whole hole": 538.35}, {"member": "cell 2, site 96, O 92 (InZn2)", "note": "Its form lies over another that a wider search found at its site.", "r²SCAN, whole hole": 538.61, "r²SCAN, half a hole": 538.69, "LAK, whole hole": 538.57}, {"member": "cell 3, site 136, O 151 (InZn3)", "note": "Its form is shallow in r²SCAN, and may ionise in a larger cell.", "r²SCAN, whole hole": 538.68, "r²SCAN, half a hole": 538.77, "LAK, whole hole": 538.63}, {"note": "Its form is shallow in r²SCAN, and may ionise in a larger cell.", "r²SCAN, half a hole": 538.59, "LAK, whole hole": 538.43}, {"r²SCAN, whole hole": 538.24, "r²SCAN, half a hole": 538.3, "LAK, whole hole": 538.17}, {"r²SCAN, whole hole": 538.67, "r²SCAN, half a hole": 538.76, "LAK, whole hole": 538.58}, {"member": "cell 4, site 102, O 132 (In2Zn2)", "note": "Its form is shallow in r²SCAN, and may ionise in a larger cell.", "r²SCAN, whole hole": 538.31, "r²SCAN, half a hole": 538.3, "LAK, whole hole": 538.26}, {"r²SCAN, whole hole": 538.41, "r²SCAN, half a hole": 538.56, "LAK, whole hole": 538.37}, {"r²SCAN, whole hole": 538.39, "r²SCAN, half a hole": 538.39, "LAK, whole hole": 538.36}, {"member": "cell 4, site 88, O 118 (InZn3)", "r²SCAN, half a hole": 538.65, "LAK, whole hole": 538.41}, {"member": "cell 5, site 111, O 112 (In2Zn2)", "note": "Its form is shallow in r²SCAN, and may ionise in a larger cell. Its form leaves a lasting rearrangement of the film.", "r²SCAN, whole hole": 538.23, "r²SCAN, half a hole": 538.29, "LAK, whole hole": 538.21}, {"r²SCAN, half a hole": 538.76}, {"note": "Its form is shallow in r²SCAN, and may ionise in a larger cell.", "r²SCAN, half a hole": 538.67, "LAK, whole hole": 538.49}, {"note": "Its form leaves a lasting rearrangement of the film.", "r²SCAN, whole hole": 538.73, "r²SCAN, half a hole": 538.95, "LAK, whole hole": 538.67}, {"r²SCAN, whole hole": 538.15, "r²SCAN, half a hole": 538.18, "LAK, whole hole": 538.1}, {"r²SCAN, whole hole": 538.16, "r²SCAN, half a hole": 538.26, "LAK, whole hole": 538.11}, {"r²SCAN, whole hole": 538.26, "r²SCAN, half a hole": 538.29, "LAK, whole hole": 538.21}, {"note": "Its form leaves a lasting rearrangement of the film.", "r²SCAN, half a hole": 538.64, "LAK, whole hole": 538.52}, {"r²SCAN, whole hole": 538.59, "r²SCAN, half a hole": 538.8, "LAK, whole hole": 538.53}, {"member": "cell 7, site 140, O 112 (InZn2)", "r²SCAN, whole hole": 538.37, "r²SCAN, half a hole": 538.4, "LAK, whole hole": 538.32}]}, {"quantity": "the change from the perfect film in the edge of the most changed O within 4 Å at charge 0, in eV", "methods_and_checks": ["Plane-wave PAW DFT in VASP 6.6.1, with the potentials In_d, Ga_d_GW, Zn, O and H, at 450 eV, in a periodic amorphous cell of about 72 metal atoms, made self-consistent at the one k-point (¼, ¼, ¼). Each run begins with a rough one in PBEsol, which in a charged cell gives a BRMIX warning, as it starts from neutral atoms. Every run is a single point at a structure that r²SCAN relaxed in our DFT code, in a cell that a learned potential had quenched. A defect's structure is a minimum from a search about one site. It needn't be the lowest there, nor its charge the stable one. The cell has one defect for about 100 O, and a uniform background cancels any charge. Its O are matched to the perfect film's by the least movement, which also names any vacant site, and a distance from the defect is from the nearest of that site and its H. The O K edge is the absorption of X-rays by one O's 1s electron, in the dipole approximation, as the mean of three polarisations. The cell is made self-consistent, without spin, with a whole 1s electron or half of one taken from that O and from the cell, in the meta-GGA r²SCAN or LAK. With that density held, the empty levels are found at four special k-points. A line's energy is its level, plus the cost in total energy of the whole hole in the same functional, plus one constant for each method, which puts crystalline ZnO's highest peak at 537.6 eV, the median of seven published spectra, which span 1.1 eV. Lines are Gaussians, 1 eV wide at half height, and there are no vibrations or excitations of a second electron. Everything is for 528 to 548 eV. The edge is where the cross-section first reaches 0.25 Mb, the mean energy is weighted by it, and a peak is a maximum that stands out by 3% of the highest. An initial-state shift is the depth of r²SCAN's 1s level with no hole, less the mean in the perfect cell. For that, the levels of the half of the atoms that lie furthest from the defect are aligned with the perfect cell's. The O is the hydroxyl's, or at a vacancy the one within 4 Å whose level the vacancy changes most, up or down. It's compared with the O at the same site of the perfect film. A film's spectrum would be the mean over all its O. In, Ga and Zn count as bonded to O within 2.65, 2.35 and 2.5 Å, and to H within 2.45, 2.2 and 2.25, and H to O within 1.3. At three sites in r²SCAN with a whole hole, a 3×3×3 mesh in place of the four k-points changed the cross-section by 1% on average, and moved the edge and peaks by at most 0.1 eV, though a faint peak can come or go. No larger cell was tried, and no second code has repeated a spectrum. Six measured peaks of crystalline β-Ga₂O₃, In₂O₃ and Mg(OH)₂ were compared with our nearest ones. On the scale that we had fixed beforehand, from the highest peaks of ZnO and MgO, r²SCAN's with a whole hole were 1.0 eV off on average, or 30% of the peaks' spacing, which misses our bar of 15%. That matched different peaks of MgO, so after seeing the spectra we set the scale here on ZnO alone. On it the miss is 0.5 eV (15%) with a whole hole in either functional, which is no fresh test. Half a hole does as well on the oxides, but gives no separate first peak in the hydroxide. The heights weren't checked, and we found no measured spectrum of a film like these or of a defect."], "members": [{"note": "Its form is shallow in r²SCAN, and may ionise in a larger cell.", "r²SCAN, whole hole": -0.24, "r²SCAN, half a hole": -0.41, "LAK, whole hole": -0.27}, {"note": "Its form is shallow in r²SCAN, and may ionise in a larger cell.", "r²SCAN, whole hole": -0.08, "r²SCAN, half a hole": -0.13, "LAK, whole hole": -0.11}, {"note": "Its form is shallow in r²SCAN, and may ionise in a larger cell.", "r²SCAN, whole hole": -0.25, "LAK, whole hole": -0.26}, {"member": "cell 1, site 98, O 90 (In2Zn2)", "note": "Its form leaves a lasting rearrangement of the film.", "r²SCAN, whole hole": -0.37, "r²SCAN, half a hole": -0.37, "LAK, whole hole": -0.42}, {"note": "Its form relaxes to another structure in HSE06.", "r²SCAN, whole hole": -0.43, "r²SCAN, half a hole": -0.61, "LAK, whole hole": -0.44}, {"note": "Its form leaves a lasting rearrangement of the film. Its form relaxes to another structure in HSE06.", "r²SCAN, whole hole": -0.06, "r²SCAN, half a hole": -0.06, "LAK, whole hole": -0.11}, {"member": "cell 2, site 94, O 98 (Zn3)", "r²SCAN, whole hole": -0.61, "r²SCAN, half a hole": -0.94, "LAK, whole hole": -0.67}, {"member": "cell 2, site 96, O 92 (InZn2)", "note": "Its form lies over another that a wider search found at its site.", "r²SCAN, whole hole": -0.09, "r²SCAN, half a hole": -0.16, "LAK, whole hole": -0.08}, {"member": "cell 3, site 136, O 151 (InZn3)", "note": "Its form is shallow in r²SCAN, and may ionise in a larger cell.", "r²SCAN, whole hole": -0.47, "r²SCAN, half a hole": -0.72, "LAK, whole hole": -0.44}, {"note": "Its form is shallow in r²SCAN, and may ionise in a larger cell.", "r²SCAN, whole hole": -0.04, "r²SCAN, half a hole": -0.05, "LAK, whole hole": -0.05}, {"r²SCAN, whole hole": -0.28, "r²SCAN, half a hole": -0.48, "LAK, whole hole": -0.3}, {"r²SCAN, whole hole": -0.53, "r²SCAN, half a hole": -0.71, "LAK, whole hole": -0.56}, {"member": "cell 4, site 102, O 132 (In2Zn2)", "note": "Its form is shallow in r²SCAN, and may ionise in a larger cell.", "r²SCAN, whole hole": -0.13, "r²SCAN, half a hole": -0.19, "LAK, whole hole": -0.17}, {"r²SCAN, whole hole": -0.18, "r²SCAN, half a hole": -0.25, "LAK, whole hole": -0.2}, {"r²SCAN, whole hole": -0.35, "r²SCAN, half a hole": -0.56, "LAK, whole hole": -0.34}, {"member": "cell 4, site 88, O 118 (InZn3)", "r²SCAN, whole hole": -0.79, "r²SCAN, half a hole": -1.05, "LAK, whole hole": -0.75}, {"member": "cell 5, site 111, O 112 (In2Zn2)", "note": "Its form is shallow in r²SCAN, and may ionise in a larger cell. Its form leaves a lasting rearrangement of the film.", "r²SCAN, whole hole": -0.19, "r²SCAN, half a hole": -0.27, "LAK, whole hole": -0.18}, {"r²SCAN, whole hole": 0.01, "r²SCAN, half a hole": -0.01, "LAK, whole hole": 0.02}, {"note": "Its form is shallow in r²SCAN, and may ionise in a larger cell.", "r²SCAN, whole hole": 0.41, "r²SCAN, half a hole": 0.17, "LAK, whole hole": 0.41}, {"note": "Its form leaves a lasting rearrangement of the film.", "r²SCAN, whole hole": -0.33, "r²SCAN, half a hole": -0.46, "LAK, whole hole": -0.36}, {"r²SCAN, whole hole": -0.33, "r²SCAN, half a hole": -0.34}, {"r²SCAN, whole hole": -0.35, "r²SCAN, half a hole": -0.46, "LAK, whole hole": -0.36}, {"r²SCAN, whole hole": -0.42, "r²SCAN, half a hole": -0.46, "LAK, whole hole": -0.45}, {"note": "Its form leaves a lasting rearrangement of the film."}, {"r²SCAN, whole hole": 0.04, "r²SCAN, half a hole": 0.09, "LAK, whole hole": 0.12}, {"member": "cell 7, site 140, O 112 (InZn2)", "r²SCAN, whole hole": -0.35, "r²SCAN, half a hole": -0.47, "LAK, whole hole": -0.37}]}, {"quantity": "the change from the perfect film in the mean energy of the most changed O within 4 Å at charge 0, in eV", "methods_and_checks": ["Plane-wave PAW DFT in VASP 6.6.1, with the potentials In_d, Ga_d_GW, Zn, O and H, at 450 eV, in a periodic amorphous cell of about 72 metal atoms, made self-consistent at the one k-point (¼, ¼, ¼). Each run begins with a rough one in PBEsol, which in a charged cell gives a BRMIX warning, as it starts from neutral atoms. Every run is a single point at a structure that r²SCAN relaxed in our DFT code, in a cell that a learned potential had quenched. A defect's structure is a minimum from a search about one site. It needn't be the lowest there, nor its charge the stable one. The cell has one defect for about 100 O, and a uniform background cancels any charge. Its O are matched to the perfect film's by the least movement, which also names any vacant site, and a distance from the defect is from the nearest of that site and its H. The O K edge is the absorption of X-rays by one O's 1s electron, in the dipole approximation, as the mean of three polarisations. The cell is made self-consistent, without spin, with a whole 1s electron or half of one taken from that O and from the cell, in the meta-GGA r²SCAN or LAK. With that density held, the empty levels are found at four special k-points. A line's energy is its level, plus the cost in total energy of the whole hole in the same functional, plus one constant for each method, which puts crystalline ZnO's highest peak at 537.6 eV, the median of seven published spectra, which span 1.1 eV. Lines are Gaussians, 1 eV wide at half height, and there are no vibrations or excitations of a second electron. Everything is for 528 to 548 eV. The edge is where the cross-section first reaches 0.25 Mb, the mean energy is weighted by it, and a peak is a maximum that stands out by 3% of the highest. An initial-state shift is the depth of r²SCAN's 1s level with no hole, less the mean in the perfect cell. For that, the levels of the half of the atoms that lie furthest from the defect are aligned with the perfect cell's. The O is the hydroxyl's, or at a vacancy the one within 4 Å whose level the vacancy changes most, up or down. It's compared with the O at the same site of the perfect film. A film's spectrum would be the mean over all its O. In, Ga and Zn count as bonded to O within 2.65, 2.35 and 2.5 Å, and to H within 2.45, 2.2 and 2.25, and H to O within 1.3. At three sites in r²SCAN with a whole hole, a 3×3×3 mesh in place of the four k-points changed the cross-section by 1% on average, and moved the edge and peaks by at most 0.1 eV, though a faint peak can come or go. No larger cell was tried, and no second code has repeated a spectrum. Six measured peaks of crystalline β-Ga₂O₃, In₂O₃ and Mg(OH)₂ were compared with our nearest ones. On the scale that we had fixed beforehand, from the highest peaks of ZnO and MgO, r²SCAN's with a whole hole were 1.0 eV off on average, or 30% of the peaks' spacing, which misses our bar of 15%. That matched different peaks of MgO, so after seeing the spectra we set the scale here on ZnO alone. On it the miss is 0.5 eV (15%) with a whole hole in either functional, which is no fresh test. Half a hole does as well on the oxides, but gives no separate first peak in the hydroxide. The heights weren't checked, and we found no measured spectrum of a film like these or of a defect."], "members": [{"note": "Its form is shallow in r²SCAN, and may ionise in a larger cell.", "r²SCAN, whole hole": 0.0, "r²SCAN, half a hole": -0.14, "LAK, whole hole": 0.0}, {"note": "Its form is shallow in r²SCAN, and may ionise in a larger cell.", "r²SCAN, whole hole": -0.12, "r²SCAN, half a hole": -0.27, "LAK, whole hole": -0.12}, {"note": "Its form is shallow in r²SCAN, and may ionise in a larger cell.", "r²SCAN, whole hole": -0.23, "r²SCAN, half a hole": -0.3, "LAK, whole hole": -0.23}, {"member": "cell 1, site 98, O 90 (In2Zn2)", "note": "Its form leaves a lasting rearrangement of the film.", "r²SCAN, whole hole": -0.06, "r²SCAN, half a hole": -0.27, "LAK, whole hole": -0.07}, {"note": "Its form relaxes to another structure in HSE06.", "r²SCAN, whole hole": 0.12, "r²SCAN, half a hole": 0.06, "LAK, whole hole": 0.11}, {"note": "Its form leaves a lasting rearrangement of the film. Its form relaxes to another structure in HSE06.", "r²SCAN, whole hole": 0.01, "r²SCAN, half a hole": -0.01, "LAK, whole hole": -0.01}, {"member": "cell 2, site 94, O 98 (Zn3)", "r²SCAN, whole hole": 0.37, "r²SCAN, half a hole": 0.33, "LAK, whole hole": 0.35}, {"member": "cell 2, site 96, O 92 (InZn2)", "note": "Its form lies over another that a wider search found at its site.", "r²SCAN, whole hole": 0.1, "r²SCAN, half a hole": 0.1, "LAK, whole hole": 0.1}, {"member": "cell 3, site 136, O 151 (InZn3)", "note": "Its form is shallow in r²SCAN, and may ionise in a larger cell.", "r²SCAN, whole hole": -0.18, "r²SCAN, half a hole": -0.35, "LAK, whole hole": -0.17}, {"note": "Its form is shallow in r²SCAN, and may ionise in a larger cell.", "r²SCAN, whole hole": -0.03, "r²SCAN, half a hole": -0.07, "LAK, whole hole": -0.03}, {"r²SCAN, whole hole": 0.02, "r²SCAN, half a hole": -0.09, "LAK, whole hole": 0.01}, {"r²SCAN, whole hole": -0.07, "r²SCAN, half a hole": -0.15, "LAK, whole hole": -0.14}, {"member": "cell 4, site 102, O 132 (In2Zn2)", "note": "Its form is shallow in r²SCAN, and may ionise in a larger cell.", "r²SCAN, whole hole": 0.02, "r²SCAN, half a hole": -0.14, "LAK, whole hole": 0.0}, {"r²SCAN, whole hole": 0.17, "r²SCAN, half a hole": 0.14, "LAK, whole hole": 0.16}, {"r²SCAN, whole hole": -0.07, "r²SCAN, half a hole": -0.19, "LAK, whole hole": -0.07}, {"member": "cell 4, site 88, O 118 (InZn3)", "r²SCAN, whole hole": -0.18, "r²SCAN, half a hole": -0.29, "LAK, whole hole": -0.18}, {"member": "cell 5, site 111, O 112 (In2Zn2)", "note": "Its form is shallow in r²SCAN, and may ionise in a larger cell. Its form leaves a lasting rearrangement of the film.", "r²SCAN, whole hole": 0.14, "r²SCAN, half a hole": 0.12, "LAK, whole hole": 0.16}, {"r²SCAN, whole hole": 0.07, "r²SCAN, half a hole": 0.09, "LAK, whole hole": 0.08}, {"note": "Its form is shallow in r²SCAN, and may ionise in a larger cell.", "r²SCAN, whole hole": 0.12, "r²SCAN, half a hole": 0.04, "LAK, whole hole": 0.12}, {"note": "Its form leaves a lasting rearrangement of the film.", "r²SCAN, whole hole": 0.01, "r²SCAN, half a hole": -0.06, "LAK, whole hole": 0.01}, {"r²SCAN, whole hole": -0.08, "r²SCAN, half a hole": -0.2, "LAK, whole hole": -0.08}, {"r²SCAN, whole hole": 0.02, "r²SCAN, half a hole": -0.05, "LAK, whole hole": 0.03}, {"r²SCAN, whole hole": -0.2, "r²SCAN, half a hole": -0.33, "LAK, whole hole": -0.2}, {"note": "Its form leaves a lasting rearrangement of the film.", "r²SCAN, whole hole": 0.19, "r²SCAN, half a hole": 0.1, "LAK, whole hole": 0.19}, {"r²SCAN, whole hole": 0.04, "r²SCAN, half a hole": 0.11, "LAK, whole hole": 0.05}, {"member": "cell 7, site 140, O 112 (InZn2)", "r²SCAN, whole hole": 0.09, "r²SCAN, half a hole": 0.06, "LAK, whole hole": 0.09}], "agreement": {"margin": 0.1, "all methods": {"on_each_member's_sign": {"agree": 8, "disagree": 0, "too_close_to_tell": 18}, "on_each_pair's_order": {"agree": 169, "disagree": 0, "too_close_to_tell": 156}}, "r²SCAN, half a hole against r²SCAN, whole hole": {"on_each_member's_sign": {"agree": 8, "disagree": 0, "too_close_to_tell": 18}, "on_each_pair's_order": {"agree": 175, "disagree": 0, "too_close_to_tell": 150}, "mean_difference": -0.0781, "mean_absolute_difference_as_percent_of_the_mean_size": 81.5, "mean_absolute_difference_in_changes_between_members_as_percent_of_their_mean_size": 47.6}, "LAK, whole hole against r²SCAN, whole hole": {"on_each_member's_sign": {"agree": 11, "disagree": 0, "too_close_to_tell": 15}, "on_each_pair's_order": {"agree": 181, "disagree": 0, "too_close_to_tell": 144}, "mean_difference": -0.00423, "mean_absolute_difference_as_percent_of_the_mean_size": 8.5, "mean_absolute_difference_in_changes_between_members_as_percent_of_their_mean_size": 9.7}}}, {"quantity": "the edge of the most changed O within 4 Å at charge +2, in eV", "methods_and_checks": ["Plane-wave PAW DFT in VASP 6.6.1, with the potentials In_d, Ga_d_GW, Zn, O and H, at 450 eV, in a periodic amorphous cell of about 72 metal atoms, made self-consistent at the one k-point (¼, ¼, ¼). Each run begins with a rough one in PBEsol, which in a charged cell gives a BRMIX warning, as it starts from neutral atoms. Every run is a single point at a structure that r²SCAN relaxed in our DFT code, in a cell that a learned potential had quenched. A defect's structure is a minimum from a search about one site. It needn't be the lowest there, nor its charge the stable one. The cell has one defect for about 100 O, and a uniform background cancels any charge. Its O are matched to the perfect film's by the least movement, which also names any vacant site, and a distance from the defect is from the nearest of that site and its H. The O K edge is the absorption of X-rays by one O's 1s electron, in the dipole approximation, as the mean of three polarisations. The cell is made self-consistent, without spin, with a whole 1s electron or half of one taken from that O and from the cell, in the meta-GGA r²SCAN or LAK. With that density held, the empty levels are found at four special k-points. A line's energy is its level, plus the cost in total energy of the whole hole in the same functional, plus one constant for each method, which puts crystalline ZnO's highest peak at 537.6 eV, the median of seven published spectra, which span 1.1 eV. Lines are Gaussians, 1 eV wide at half height, and there are no vibrations or excitations of a second electron. Everything is for 528 to 548 eV. The edge is where the cross-section first reaches 0.25 Mb, the mean energy is weighted by it, and a peak is a maximum that stands out by 3% of the highest. An initial-state shift is the depth of r²SCAN's 1s level with no hole, less the mean in the perfect cell. For that, the levels of the half of the atoms that lie furthest from the defect are aligned with the perfect cell's. The O is the hydroxyl's, or at a vacancy the one within 4 Å whose level the vacancy changes most, up or down. It's compared with the O at the same site of the perfect film. A film's spectrum would be the mean over all its O. The initial-state shifts aren't corrected for the charged defect's periodic images or background. In, Ga and Zn count as bonded to O within 2.65, 2.35 and 2.5 Å, and to H within 2.45, 2.2 and 2.25, and H to O within 1.3. At three sites in r²SCAN with a whole hole, a 3×3×3 mesh in place of the four k-points changed the cross-section by 1% on average, and moved the edge and peaks by at most 0.1 eV, though a faint peak can come or go. No larger cell was tried, and no second code has repeated a spectrum. Six measured peaks of crystalline β-Ga₂O₃, In₂O₃ and Mg(OH)₂ were compared with our nearest ones. On the scale that we had fixed beforehand, from the highest peaks of ZnO and MgO, r²SCAN's with a whole hole were 1.0 eV off on average, or 30% of the peaks' spacing, which misses our bar of 15%. That matched different peaks of MgO, so after seeing the spectra we set the scale here on ZnO alone. On it the miss is 0.5 eV (15%) with a whole hole in either functional, which is no fresh test. Half a hole does as well on the oxides, but gives no separate first peak in the hydroxide. The heights weren't checked, and we found no measured spectrum of a film like these or of a defect."], "members": [{"r²SCAN, whole hole": 531.71, "r²SCAN, half a hole": 531.45, "LAK, whole hole": 531.63}, {"note": "Its form leaves a lasting rearrangement of the film.", "r²SCAN, whole hole": 530.96, "r²SCAN, half a hole": 530.71, "LAK, whole hole": 530.84}, {"member": "cell 1, site 154, O 83 (InZn3)", "r²SCAN, whole hole": 531.69, "LAK, whole hole": 531.61}, {"member": "cell 1, site 98, O 107 (In2Zn)", "note": "Its form leaves a lasting rearrangement of the film.", "r²SCAN, whole hole": 531.15, "r²SCAN, half a hole": 530.88, "LAK, whole hole": 531.09}, {"r²SCAN, half a hole": 531.15}, {"r²SCAN, whole hole": 532.05}, {"member": "cell 2, site 94, O 86 (Zn4)", "note": "Its form leaves a lasting rearrangement of the film.", "r²SCAN, half a hole": 531.11, "LAK, whole hole": 531.1}, {"member": "cell 2, site 96, O 92 (In2Zn2)", "note": "Its form relaxes to another structure in HSE06.", "LAK, whole hole": 531.46}, {"member": "cell 3, site 136, O 93 (In4)", "r²SCAN, whole hole": 530.34, "r²SCAN, half a hole": 530.29, "LAK, whole hole": 530.11}, {"r²SCAN, whole hole": 531.29, "r²SCAN, half a hole": 531.09, "LAK, whole hole": 531.16}, {"member": "cell 3, site 80, O 95 (In2Zn2)", "r²SCAN, whole hole": 531.77, "r²SCAN, half a hole": 531.53, "LAK, whole hole": 531.74}, {"member": "cell 3, site 97, O 126 (InZn3)", "note": "Its form leaves a lasting rearrangement of the film.", "r²SCAN, whole hole": 531.9, "r²SCAN, half a hole": 531.61, "LAK, whole hole": 531.82}, {"member": "cell 4, site 102, O 106 (In2Zn2)", "note": "Its form leaves a lasting rearrangement of the film. Its form lies over another that a wider search found at its site.", "r²SCAN, half a hole": 531.23, "LAK, whole hole": 531.46}, {"member": "cell 4, site 102, from a later search, O 129 (InZn3)", "r²SCAN, whole hole": 532.06}, {"note": "Its form leaves a lasting rearrangement of the film."}, {"r²SCAN, whole hole": 530.96, "LAK, whole hole": 530.88}, {"member": "cell 4, site 88, O 122 (In2Zn2)", "note": "Its form lies over another that a wider search found at its site.", "r²SCAN, half a hole": 531.16, "LAK, whole hole": 531.31}, {"r²SCAN, whole hole": 531.68, "r²SCAN, half a hole": 531.44, "LAK, whole hole": 531.56}, {"member": "cell 5, site 111, O 99 (InZn3)", "note": "Its form leaves a lasting rearrangement of the film.", "LAK, whole hole": 531.23}, {"note": "Its form leaves a lasting rearrangement of the film.", "r²SCAN, whole hole": 531.52, "r²SCAN, half a hole": 531.19}, {"member": "cell 5, site 74, O 75 (Zn4)", "note": "Its form leaves a lasting rearrangement of the film.", "r²SCAN, whole hole": 532.23, "r²SCAN, half a hole": 532.07, "LAK, whole hole": 532.06}, {"member": "cell 5, site 81, O 149 (In2Zn2)", "note": "Its form leaves a lasting rearrangement of the film.", "r²SCAN, whole hole": 531.68, "r²SCAN, half a hole": 531.45, "LAK, whole hole": 531.59}, {"note": "Its form leaves a lasting rearrangement of the film. Its form lies over another that a wider search found at its site.", "r²SCAN, whole hole": 531.77, "r²SCAN, half a hole": 531.56, "LAK, whole hole": 531.74}, {"r²SCAN, whole hole": 530.86, "r²SCAN, half a hole": 530.63, "LAK, whole hole": 530.77}, {"r²SCAN, half a hole": 531.04}, {"member": "cell 6, site 135, O 89 (Zn4)", "note": "Its form lies over another that a wider search found at its site.", "r²SCAN, whole hole": 531.83, "r²SCAN, half a hole": 531.58, "LAK, whole hole": 531.68}, {"note": "Its form lies over another that a wider search found at its site.", "r²SCAN, whole hole": 531.11, "r²SCAN, half a hole": 530.89, "LAK, whole hole": 530.92}, {"r²SCAN, whole hole": 531.51, "LAK, whole hole": 531.31}, {"member": "cell 7, site 140, O 73 (InZn3)", "note": "Its form leaves a lasting rearrangement of the film.", "r²SCAN, whole hole": 531.58, "r²SCAN, half a hole": 531.36}, {"note": "Its form leaves a lasting rearrangement of the film.", "r²SCAN, whole hole": 531.6}]}, {"quantity": "the mean energy of the most changed O within 4 Å at charge +2, in eV", "methods_and_checks": ["Plane-wave PAW DFT in VASP 6.6.1, with the potentials In_d, Ga_d_GW, Zn, O and H, at 450 eV, in a periodic amorphous cell of about 72 metal atoms, made self-consistent at the one k-point (¼, ¼, ¼). Each run begins with a rough one in PBEsol, which in a charged cell gives a BRMIX warning, as it starts from neutral atoms. Every run is a single point at a structure that r²SCAN relaxed in our DFT code, in a cell that a learned potential had quenched. A defect's structure is a minimum from a search about one site. It needn't be the lowest there, nor its charge the stable one. The cell has one defect for about 100 O, and a uniform background cancels any charge. Its O are matched to the perfect film's by the least movement, which also names any vacant site, and a distance from the defect is from the nearest of that site and its H. The O K edge is the absorption of X-rays by one O's 1s electron, in the dipole approximation, as the mean of three polarisations. The cell is made self-consistent, without spin, with a whole 1s electron or half of one taken from that O and from the cell, in the meta-GGA r²SCAN or LAK. With that density held, the empty levels are found at four special k-points. A line's energy is its level, plus the cost in total energy of the whole hole in the same functional, plus one constant for each method, which puts crystalline ZnO's highest peak at 537.6 eV, the median of seven published spectra, which span 1.1 eV. Lines are Gaussians, 1 eV wide at half height, and there are no vibrations or excitations of a second electron. Everything is for 528 to 548 eV. The edge is where the cross-section first reaches 0.25 Mb, the mean energy is weighted by it, and a peak is a maximum that stands out by 3% of the highest. An initial-state shift is the depth of r²SCAN's 1s level with no hole, less the mean in the perfect cell. For that, the levels of the half of the atoms that lie furthest from the defect are aligned with the perfect cell's. The O is the hydroxyl's, or at a vacancy the one within 4 Å whose level the vacancy changes most, up or down. It's compared with the O at the same site of the perfect film. A film's spectrum would be the mean over all its O. The initial-state shifts aren't corrected for the charged defect's periodic images or background. In, Ga and Zn count as bonded to O within 2.65, 2.35 and 2.5 Å, and to H within 2.45, 2.2 and 2.25, and H to O within 1.3. At three sites in r²SCAN with a whole hole, a 3×3×3 mesh in place of the four k-points changed the cross-section by 1% on average, and moved the edge and peaks by at most 0.1 eV, though a faint peak can come or go. No larger cell was tried, and no second code has repeated a spectrum. Six measured peaks of crystalline β-Ga₂O₃, In₂O₃ and Mg(OH)₂ were compared with our nearest ones. On the scale that we had fixed beforehand, from the highest peaks of ZnO and MgO, r²SCAN's with a whole hole were 1.0 eV off on average, or 30% of the peaks' spacing, which misses our bar of 15%. That matched different peaks of MgO, so after seeing the spectra we set the scale here on ZnO alone. On it the miss is 0.5 eV (15%) with a whole hole in either functional, which is no fresh test. Half a hole does as well on the oxides, but gives no separate first peak in the hydroxide. The heights weren't checked, and we found no measured spectrum of a film like these or of a defect."], "members": [{"r²SCAN, whole hole": 538.53, "r²SCAN, half a hole": 538.62}, {"note": "Its form leaves a lasting rearrangement of the film.", "r²SCAN, whole hole": 538.4, "r²SCAN, half a hole": 538.42, "LAK, whole hole": 538.38}, {"member": "cell 1, site 154, O 83 (InZn3)", "r²SCAN, whole hole": 538.51, "r²SCAN, half a hole": 538.61, "LAK, whole hole": 538.46}, {"member": "cell 1, site 98, O 107 (In2Zn)", "note": "Its form leaves a lasting rearrangement of the film.", "r²SCAN, whole hole": 538.36, "r²SCAN, half a hole": 538.32, "LAK, whole hole": 538.34}, {"r²SCAN, whole hole": 538.36, "LAK, whole hole": 538.29}, {"r²SCAN, whole hole": 538.56, "r²SCAN, half a hole": 538.75}, {"member": "cell 2, site 94, O 86 (Zn4)", "note": "Its form leaves a lasting rearrangement of the film.", "r²SCAN, whole hole": 538.33, "r²SCAN, half a hole": 538.46, "LAK, whole hole": 538.25}, {"member": "cell 2, site 96, O 92 (In2Zn2)", "note": "Its form relaxes to another structure in HSE06.", "r²SCAN, whole hole": 538.02, "r²SCAN, half a hole": 538.16, "LAK, whole hole": 537.98}, {"member": "cell 3, site 136, O 93 (In4)", "r²SCAN, whole hole": 537.92, "r²SCAN, half a hole": 537.81, "LAK, whole hole": 537.88}, {"r²SCAN, whole hole": 538.23, "r²SCAN, half a hole": 538.26, "LAK, whole hole": 538.18}, {"member": "cell 3, site 80, O 95 (In2Zn2)", "r²SCAN, whole hole": 538.29, "r²SCAN, half a hole": 538.37, "LAK, whole hole": 538.25}, {"member": "cell 3, site 97, O 126 (InZn3)", "note": "Its form leaves a lasting rearrangement of the film.", "r²SCAN, whole hole": 538.18, "r²SCAN, half a hole": 538.37, "LAK, whole hole": 538.13}, {"member": "cell 4, site 102, O 106 (In2Zn2)", "note": "Its form leaves a lasting rearrangement of the film. Its form lies over another that a wider search found at its site.", "r²SCAN, whole hole": 538.1, "r²SCAN, half a hole": 538.26, "LAK, whole hole": 538.07}, {"member": "cell 4, site 102, from a later search, O 129 (InZn3)", "r²SCAN, whole hole": 538.17, "r²SCAN, half a hole": 538.3, "LAK, whole hole": 538.1}, {"note": "Its form leaves a lasting rearrangement of the film.", "r²SCAN, whole hole": 538.35, "r²SCAN, half a hole": 538.5, "LAK, whole hole": 538.33}, {"r²SCAN, whole hole": 538.7, "r²SCAN, half a hole": 538.73, "LAK, whole hole": 538.61}, {"member": "cell 4, site 88, O 122 (In2Zn2)", "note": "Its form lies over another that a wider search found at its site.", "r²SCAN, half a hole": 538.57, "LAK, whole hole": 538.44}, {"r²SCAN, half a hole": 538.62, "LAK, whole hole": 538.38}, {"member": "cell 5, site 111, O 99 (InZn3)", "note": "Its form leaves a lasting rearrangement of the film.", "r²SCAN, whole hole": 538.5, "r²SCAN, half a hole": 538.59, "LAK, whole hole": 538.46}, {"note": "Its form leaves a lasting rearrangement of the film.", "r²SCAN, whole hole": 538.39, "r²SCAN, half a hole": 538.53, "LAK, whole hole": 538.35}, {"member": "cell 5, site 74, O 75 (Zn4)", "note": "Its form leaves a lasting rearrangement of the film.", "r²SCAN, whole hole": 538.62, "r²SCAN, half a hole": 538.84, "LAK, whole hole": 538.53}, {"member": "cell 5, site 81, O 149 (In2Zn2)", "note": "Its form leaves a lasting rearrangement of the film.", "r²SCAN, whole hole": 538.36, "r²SCAN, half a hole": 538.54, "LAK, whole hole": 538.34}, {"note": "Its form leaves a lasting rearrangement of the film. Its form lies over another that a wider search found at its site.", "r²SCAN, whole hole": 538.33, "r²SCAN, half a hole": 538.57, "LAK, whole hole": 538.28}, {"r²SCAN, whole hole": 537.67, "r²SCAN, half a hole": 537.7, "LAK, whole hole": 537.62}, {"r²SCAN, whole hole": 538.53, "r²SCAN, half a hole": 538.69, "LAK, whole hole": 538.52}, {"member": "cell 6, site 135, O 89 (Zn4)", "note": "Its form lies over another that a wider search found at its site.", "r²SCAN, whole hole": 538.54, "r²SCAN, half a hole": 538.75}, {"note": "Its form lies over another that a wider search found at its site.", "r²SCAN, whole hole": 538.44, "r²SCAN, half a hole": 538.49, "LAK, whole hole": 538.39}, {"r²SCAN, whole hole": 538.43, "r²SCAN, half a hole": 538.52, "LAK, whole hole": 538.34}, {"member": "cell 7, site 140, O 73 (InZn3)", "note": "Its form leaves a lasting rearrangement of the film.", "r²SCAN, whole hole": 538.89, "r²SCAN, half a hole": 539.05, "LAK, whole hole": 538.83}, {"note": "Its form leaves a lasting rearrangement of the film.", "r²SCAN, whole hole": 538.26, "r²SCAN, half a hole": 538.35, "LAK, whole hole": 538.22}]}, {"quantity": "the change from the perfect film in the edge of the most changed O within 4 Å at charge +2, in eV", "methods_and_checks": ["Plane-wave PAW DFT in VASP 6.6.1, with the potentials In_d, Ga_d_GW, Zn, O and H, at 450 eV, in a periodic amorphous cell of about 72 metal atoms, made self-consistent at the one k-point (¼, ¼, ¼). Each run begins with a rough one in PBEsol, which in a charged cell gives a BRMIX warning, as it starts from neutral atoms. Every run is a single point at a structure that r²SCAN relaxed in our DFT code, in a cell that a learned potential had quenched. A defect's structure is a minimum from a search about one site. It needn't be the lowest there, nor its charge the stable one. The cell has one defect for about 100 O, and a uniform background cancels any charge. Its O are matched to the perfect film's by the least movement, which also names any vacant site, and a distance from the defect is from the nearest of that site and its H. The O K edge is the absorption of X-rays by one O's 1s electron, in the dipole approximation, as the mean of three polarisations. The cell is made self-consistent, without spin, with a whole 1s electron or half of one taken from that O and from the cell, in the meta-GGA r²SCAN or LAK. With that density held, the empty levels are found at four special k-points. A line's energy is its level, plus the cost in total energy of the whole hole in the same functional, plus one constant for each method, which puts crystalline ZnO's highest peak at 537.6 eV, the median of seven published spectra, which span 1.1 eV. Lines are Gaussians, 1 eV wide at half height, and there are no vibrations or excitations of a second electron. Everything is for 528 to 548 eV. The edge is where the cross-section first reaches 0.25 Mb, the mean energy is weighted by it, and a peak is a maximum that stands out by 3% of the highest. An initial-state shift is the depth of r²SCAN's 1s level with no hole, less the mean in the perfect cell. For that, the levels of the half of the atoms that lie furthest from the defect are aligned with the perfect cell's. The O is the hydroxyl's, or at a vacancy the one within 4 Å whose level the vacancy changes most, up or down. It's compared with the O at the same site of the perfect film. A film's spectrum would be the mean over all its O. The initial-state shifts aren't corrected for the charged defect's periodic images or background. In, Ga and Zn count as bonded to O within 2.65, 2.35 and 2.5 Å, and to H within 2.45, 2.2 and 2.25, and H to O within 1.3. At three sites in r²SCAN with a whole hole, a 3×3×3 mesh in place of the four k-points changed the cross-section by 1% on average, and moved the edge and peaks by at most 0.1 eV, though a faint peak can come or go. No larger cell was tried, and no second code has repeated a spectrum. Six measured peaks of crystalline β-Ga₂O₃, In₂O₃ and Mg(OH)₂ were compared with our nearest ones. On the scale that we had fixed beforehand, from the highest peaks of ZnO and MgO, r²SCAN's with a whole hole were 1.0 eV off on average, or 30% of the peaks' spacing, which misses our bar of 15%. That matched different peaks of MgO, so after seeing the spectra we set the scale here on ZnO alone. On it the miss is 0.5 eV (15%) with a whole hole in either functional, which is no fresh test. Half a hole does as well on the oxides, but gives no separate first peak in the hydroxide. The heights weren't checked, and we found no measured spectrum of a film like these or of a defect."], "members": [{"r²SCAN, whole hole": 0.34, "r²SCAN, half a hole": 0.37, "LAK, whole hole": 0.34}, {"note": "Its form leaves a lasting rearrangement of the film.", "r²SCAN, whole hole": -0.35, "r²SCAN, half a hole": -0.34, "LAK, whole hole": -0.44}, {"member": "cell 1, site 154, O 83 (InZn3)", "r²SCAN, whole hole": 0.33, "r²SCAN, half a hole": 0.35, "LAK, whole hole": 0.32}, {"member": "cell 1, site 98, O 107 (In2Zn)", "note": "Its form leaves a lasting rearrangement of the film.", "r²SCAN, whole hole": -0.59, "r²SCAN, half a hole": -0.63, "LAK, whole hole": -0.63}, {"r²SCAN, whole hole": 0.01, "r²SCAN, half a hole": 0.01, "LAK, whole hole": -0.05}, {"r²SCAN, whole hole": -0.17, "r²SCAN, half a hole": -0.16, "LAK, whole hole": -0.26}, {"member": "cell 2, site 94, O 86 (Zn4)", "note": "Its form leaves a lasting rearrangement of the film.", "r²SCAN, whole hole": -0.27, "r²SCAN, half a hole": -0.23, "LAK, whole hole": -0.37}, {"member": "cell 2, site 96, O 92 (In2Zn2)", "note": "Its form relaxes to another structure in HSE06.", "r²SCAN, whole hole": 0.16, "r²SCAN, half a hole": 0.13, "LAK, whole hole": 0.17}, {"member": "cell 3, site 136, O 93 (In4)", "r²SCAN, whole hole": -1.05, "r²SCAN, half a hole": -0.84, "LAK, whole hole": -1.23}, {"r²SCAN, whole hole": -0.36, "r²SCAN, half a hole": -0.39, "LAK, whole hole": -0.46}, {"member": "cell 3, site 80, O 95 (In2Zn2)", "r²SCAN, whole hole": -0.09, "r²SCAN, half a hole": -0.11, "LAK, whole hole": -0.1}, {"member": "cell 3, site 97, O 126 (InZn3)", "note": "Its form leaves a lasting rearrangement of the film.", "r²SCAN, half a hole": 0.14, "LAK, whole hole": 0.19}, {"member": "cell 4, site 102, O 106 (In2Zn2)", "note": "Its form leaves a lasting rearrangement of the film. Its form lies over another that a wider search found at its site.", "r²SCAN, whole hole": -0.05, "r²SCAN, half a hole": -0.07, "LAK, whole hole": -0.07}, {"member": "cell 4, site 102, from a later search, O 129 (InZn3)", "r²SCAN, whole hole": 0.04, "r²SCAN, half a hole": 0.02, "LAK, whole hole": 0.04}, {"note": "Its form leaves a lasting rearrangement of the film.", "r²SCAN, whole hole": 0.33, "r²SCAN, half a hole": 0.26, "LAK, whole hole": 0.28}, {"r²SCAN, whole hole": -0.15, "r²SCAN, half a hole": -0.17, "LAK, whole hole": -0.17}, {"member": "cell 4, site 88, O 122 (In2Zn2)", "note": "Its form lies over another that a wider search found at its site.", "r²SCAN, whole hole": -0.19, "r²SCAN, half a hole": -0.26, "LAK, whole hole": -0.26}, {"r²SCAN, whole hole": -0.53, "r²SCAN, half a hole": -0.69, "LAK, whole hole": -0.56}, {"member": "cell 5, site 111, O 99 (InZn3)", "note": "Its form leaves a lasting rearrangement of the film.", "r²SCAN, whole hole": -0.25, "r²SCAN, half a hole": -0.39, "LAK, whole hole": -0.32}, {"note": "Its form leaves a lasting rearrangement of the film.", "r²SCAN, whole hole": -0.52, "LAK, whole hole": -0.58}, {"member": "cell 5, site 74, O 75 (Zn4)", "note": "Its form leaves a lasting rearrangement of the film.", "r²SCAN, whole hole": -0.09, "LAK, whole hole": -0.13}, {"member": "cell 5, site 81, O 149 (In2Zn2)", "note": "Its form leaves a lasting rearrangement of the film.", "r²SCAN, whole hole": -0.37, "r²SCAN, half a hole": -0.47, "LAK, whole hole": -0.43}, {"note": "Its form leaves a lasting rearrangement of the film. Its form lies over another that a wider search found at its site.", "r²SCAN, whole hole": -0.04, "r²SCAN, half a hole": -0.05, "LAK, whole hole": -0.01}, {"r²SCAN, whole hole": -0.13, "r²SCAN, half a hole": -0.13, "LAK, whole hole": -0.15}, {"r²SCAN, whole hole": -0.37, "r²SCAN, half a hole": -0.35, "LAK, whole hole": -0.34}, {"member": "cell 6, site 135, O 89 (Zn4)", "note": "Its form lies over another that a wider search found at its site.", "r²SCAN, whole hole": -0.6, "r²SCAN, half a hole": -0.77, "LAK, whole hole": -0.69}, {"note": "Its form lies over another that a wider search found at its site.", "r²SCAN, whole hole": 0.12, "r²SCAN, half a hole": 0.14, "LAK, whole hole": 0.0}, {"r²SCAN, whole hole": -0.6, "r²SCAN, half a hole": -0.63}, {"member": "cell 7, site 140, O 73 (InZn3)", "note": "Its form leaves a lasting rearrangement of the film.", "r²SCAN, half a hole": -0.33, "LAK, whole hole": -0.35}, {"note": "Its form leaves a lasting rearrangement of the film.", "r²SCAN, half a hole": 0.28, "LAK, whole hole": 0.28}]}, {"quantity": "the change from the perfect film in the mean energy of the most changed O within 4 Å at charge +2, in eV", "methods_and_checks": ["Plane-wave PAW DFT in VASP 6.6.1, with the potentials In_d, Ga_d_GW, Zn, O and H, at 450 eV, in a periodic amorphous cell of about 72 metal atoms, made self-consistent at the one k-point (¼, ¼, ¼). Each run begins with a rough one in PBEsol, which in a charged cell gives a BRMIX warning, as it starts from neutral atoms. Every run is a single point at a structure that r²SCAN relaxed in our DFT code, in a cell that a learned potential had quenched. A defect's structure is a minimum from a search about one site. It needn't be the lowest there, nor its charge the stable one. The cell has one defect for about 100 O, and a uniform background cancels any charge. Its O are matched to the perfect film's by the least movement, which also names any vacant site, and a distance from the defect is from the nearest of that site and its H. The O K edge is the absorption of X-rays by one O's 1s electron, in the dipole approximation, as the mean of three polarisations. The cell is made self-consistent, without spin, with a whole 1s electron or half of one taken from that O and from the cell, in the meta-GGA r²SCAN or LAK. With that density held, the empty levels are found at four special k-points. A line's energy is its level, plus the cost in total energy of the whole hole in the same functional, plus one constant for each method, which puts crystalline ZnO's highest peak at 537.6 eV, the median of seven published spectra, which span 1.1 eV. Lines are Gaussians, 1 eV wide at half height, and there are no vibrations or excitations of a second electron. Everything is for 528 to 548 eV. The edge is where the cross-section first reaches 0.25 Mb, the mean energy is weighted by it, and a peak is a maximum that stands out by 3% of the highest. An initial-state shift is the depth of r²SCAN's 1s level with no hole, less the mean in the perfect cell. For that, the levels of the half of the atoms that lie furthest from the defect are aligned with the perfect cell's. The O is the hydroxyl's, or at a vacancy the one within 4 Å whose level the vacancy changes most, up or down. It's compared with the O at the same site of the perfect film. A film's spectrum would be the mean over all its O. The initial-state shifts aren't corrected for the charged defect's periodic images or background. In, Ga and Zn count as bonded to O within 2.65, 2.35 and 2.5 Å, and to H within 2.45, 2.2 and 2.25, and H to O within 1.3. At three sites in r²SCAN with a whole hole, a 3×3×3 mesh in place of the four k-points changed the cross-section by 1% on average, and moved the edge and peaks by at most 0.1 eV, though a faint peak can come or go. No larger cell was tried, and no second code has repeated a spectrum. Six measured peaks of crystalline β-Ga₂O₃, In₂O₃ and Mg(OH)₂ were compared with our nearest ones. On the scale that we had fixed beforehand, from the highest peaks of ZnO and MgO, r²SCAN's with a whole hole were 1.0 eV off on average, or 30% of the peaks' spacing, which misses our bar of 15%. That matched different peaks of MgO, so after seeing the spectra we set the scale here on ZnO alone. On it the miss is 0.5 eV (15%) with a whole hole in either functional, which is no fresh test. Half a hole does as well on the oxides, but gives no separate first peak in the hydroxide. The heights weren't checked, and we found no measured spectrum of a film like these or of a defect."], "members": [{"r²SCAN, whole hole": -0.25, "r²SCAN, half a hole": -0.23, "LAK, whole hole": -0.25}, {"note": "Its form leaves a lasting rearrangement of the film.", "r²SCAN, whole hole": -0.18, "r²SCAN, half a hole": -0.34, "LAK, whole hole": -0.2}, {"member": "cell 1, site 154, O 83 (InZn3)", "r²SCAN, whole hole": -0.26, "r²SCAN, half a hole": -0.24, "LAK, whole hole": -0.26}, {"member": "cell 1, site 98, O 107 (In2Zn)", "note": "Its form leaves a lasting rearrangement of the film.", "r²SCAN, whole hole": 0.17, "r²SCAN, half a hole": -0.09, "LAK, whole hole": 0.15}, {"r²SCAN, whole hole": -0.12, "r²SCAN, half a hole": -0.14, "LAK, whole hole": -0.17}, {"r²SCAN, whole hole": -0.12, "r²SCAN, half a hole": -0.13, "LAK, whole hole": -0.15}, {"member": "cell 2, site 94, O 86 (Zn4)", "note": "Its form leaves a lasting rearrangement of the film.", "r²SCAN, whole hole": 0.11, "r²SCAN, half a hole": 0.14, "LAK, whole hole": 0.09}, {"member": "cell 2, site 96, O 92 (In2Zn2)", "note": "Its form relaxes to another structure in HSE06.", "r²SCAN, whole hole": -0.49, "r²SCAN, half a hole": -0.43, "LAK, whole hole": -0.5}, {"member": "cell 3, site 136, O 93 (In4)", "r²SCAN, whole hole": -0.33, "r²SCAN, half a hole": -0.54, "LAK, whole hole": -0.38}, {"r²SCAN, whole hole": -0.24, "r²SCAN, half a hole": -0.29, "LAK, whole hole": -0.26}, {"member": "cell 3, site 80, O 95 (In2Zn2)", "r²SCAN, whole hole": -0.16, "r²SCAN, half a hole": -0.2, "LAK, whole hole": -0.17}, {"member": "cell 3, site 97, O 126 (InZn3)", "note": "Its form leaves a lasting rearrangement of the film.", "r²SCAN, whole hole": -0.51, "r²SCAN, half a hole": -0.42, "LAK, whole hole": -0.53}, {"member": "cell 4, site 102, O 106 (In2Zn2)", "note": "Its form leaves a lasting rearrangement of the film. Its form lies over another that a wider search found at its site.", "r²SCAN, whole hole": -0.25, "r²SCAN, half a hole": -0.28, "LAK, whole hole": -0.24}, {"member": "cell 4, site 102, from a later search, O 129 (InZn3)", "r²SCAN, whole hole": -0.3, "r²SCAN, half a hole": -0.32, "LAK, whole hole": -0.32}, {"note": "Its form leaves a lasting rearrangement of the film.", "r²SCAN, whole hole": -0.16, "r²SCAN, half a hole": -0.13, "LAK, whole hole": -0.19}, {"r²SCAN, whole hole": 0.14, "r²SCAN, half a hole": 0.17, "LAK, whole hole": 0.11}, {"member": "cell 4, site 88, O 122 (In2Zn2)", "note": "Its form lies over another that a wider search found at its site.", "r²SCAN, whole hole": 0.05, "r²SCAN, half a hole": -0.02, "LAK, whole hole": 0.04}, {"r²SCAN, whole hole": -0.33, "r²SCAN, half a hole": -0.44, "LAK, whole hole": -0.37}, {"member": "cell 5, site 111, O 99 (InZn3)", "note": "Its form leaves a lasting rearrangement of the film.", "r²SCAN, whole hole": -0.2, "r²SCAN, half a hole": -0.28}, {"note": "Its form leaves a lasting rearrangement of the film.", "r²SCAN, whole hole": 0.02, "r²SCAN, half a hole": -0.04, "LAK, whole hole": 0.02}, {"member": "cell 5, site 74, O 75 (Zn4)", "note": "Its form leaves a lasting rearrangement of the film.", "r²SCAN, whole hole": 0.02, "r²SCAN, half a hole": -0.11, "LAK, whole hole": -0.01}, {"member": "cell 5, site 81, O 149 (In2Zn2)", "note": "Its form leaves a lasting rearrangement of the film.", "r²SCAN, whole hole": -0.07, "r²SCAN, half a hole": -0.11, "LAK, whole hole": -0.07}, {"note": "Its form leaves a lasting rearrangement of the film. Its form lies over another that a wider search found at its site.", "r²SCAN, whole hole": 0.04, "r²SCAN, half a hole": 0.15, "LAK, whole hole": 0.05}, {"r²SCAN, whole hole": -0.67, "r²SCAN, half a hole": -0.63, "LAK, whole hole": -0.7}, {"r²SCAN, whole hole": 0.02, "r²SCAN, half a hole": -0.03, "LAK, whole hole": 0.02}, {"member": "cell 6, site 135, O 89 (Zn4)", "note": "Its form lies over another that a wider search found at its site.", "r²SCAN, whole hole": -0.17, "r²SCAN, half a hole": -0.25, "LAK, whole hole": -0.19}, {"note": "Its form lies over another that a wider search found at its site.", "r²SCAN, whole hole": 0.09, "r²SCAN, half a hole": 0.16, "LAK, whole hole": 0.08}, {"r²SCAN, whole hole": -0.52, "r²SCAN, half a hole": -0.62, "LAK, whole hole": -0.52}, {"member": "cell 7, site 140, O 73 (InZn3)", "note": "Its form leaves a lasting rearrangement of the film.", "r²SCAN, whole hole": 0.04, "r²SCAN, half a hole": 0.01, "LAK, whole hole": 0.03}, {"note": "Its form leaves a lasting rearrangement of the film.", "r²SCAN, whole hole": -0.17, "r²SCAN, half a hole": -0.15, "LAK, whole hole": -0.17}]}]}